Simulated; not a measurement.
{"formula": "CoO2", "space_group": "Pbcn", "property": "Bader charges", "method": {"name": "r²SCAN+U (U = 2.3 eV on Co), with Bader's analysis of the density", "program": "our DFT code", "known_error": "In our tests on over 100 crystals, our DFT code's and VASP's mean charges of an element differed by 0.01 e in the median, and by about 0.3 e at most, in perchlorates, where our DFT code's match a calculation with all the electrons."}, "notes": ["A Bader charge is not an oxidation state: in a salt it's usually smaller, and in an alloy it also counts how the atoms share the space.", "Our own script averages the atoms' charges, and gives any maximum of the density on a bond between two like atoms of a non-metal or metalloid to those atoms.", "Electrons between the atoms, as in an electride, count as an atom's unless the density has a maximum there.", "The remaining notes are on the crystal's structure and ground state.", "r²SCAN+U can choose the wrong magnetic order, or give one to a crystal that really has none."], "caution": "The crystal's structure or ground state is in some doubt; see the notes after the results.", "structure": {"cell": {"a": 3.988, "b": 5.282, "c": 4.797}, "sites": [["Co", "4c", 0, 0.1386, 0.25], ["O", "8d", 0.2492, 0.1105, 0.5767]], "relaxed_in": "r²SCAN+U (U = 2.3 eV on Co)", "starting_structure": "a calculated one from the Open Quantum Materials Database"}, "values": {"mean_charges_e": {"Co": 1.62, "O": -0.81}, "mean_basin_volumes_Å3": {"Co": 6.7, "O": 9.3}}, "ground_state": {"method": "r²SCAN+U", "program": "our DFT code", "energy_above_hull_meV_per_atom": 140, "magnetic_order": "ferromagnetic"}, "notes_on_the_results": {"notes": ["The remaining notes are on the crystal's structure and ground state.", "Another structure of this formula, one from our own calculations in space group Pnnm, lies 11 meV per atom below the crystal.", "The crystal comes out as a metal with its U, which suits insulators: a U favours moments, and an order of charges or orbitals that would open a gap can be missed."]}, "run_times": {"this_property": ["Our DFT code, r²SCAN+U single point with Bader charges (12 atoms, 896 k-points, spin-polarised): 63 s on 16 vCPUs (Intel Xeon)."]}}